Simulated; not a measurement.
{"formula": "MnCoPt6", "space_group": "P4/mmm", "property": "relaxed structure and formation energy", "method": {"name": "r²SCAN", "program": "our DFT code", "known_error": "On magnetic metals in our tests, it missed measured formation enthalpies by 0.08 eV per atom and volumes by 2% on average. Its competing phases and elements may have used any of our builds. Put on one zero, their energies agreed within 0.13 meV per atom in nine of ten, but about one magnetic run in fifty ended in another state."}, "notes": ["A learned potential took the relaxation's first steps, and DFT finished it. No distortion of lower symmetry was looked for, except any that an order of spins or orbitals brings, so the crystal may be unstable against one.", "The values with spin–orbit coupling rest on a further run, with no atom moved and the spins started along c. All the others leave it out. In our tests on six compounds, our DFT code and VASP differed by 0.01 eV per atom on average in the coupling's effect on the formation energy.", "The hull is built from a list of measured and predicted phases of these elements, in the same method. Most of those were relaxed by a learned potential and then loosely by DFT, which in a few left the potential's cell as it was.", "In our tests the cohesive energies of 22 transition metals missed by 0.4 eV per atom on average, and a compound carries its elements' errors in proportion.", "The states at the Fermi level are averaged over about 0.1 eV.", "A label such as Pt1 counts that element's sites, in the structure's order.", "The formation energy is relative to antiferromagnetic δ-Mn (lower in r²SCAN than its usual form), ferromagnetic fcc Co (lower in r²SCAN than its usual form) and fcc Pt.", "Our list of phases has no other structure of this formula, so none was compared.", "r²SCAN puts the magnetic metals Cr, Fe and Co too low in energy beside many of their compounds, so one that has been made can seem unstable, most of all where that element is among its competing phases. In our tests, the formation energies of CoSb, Co₂P, Zr₂Co, HfCo₂, FeGe, FeSi and Cr₃Si lay about 0.1 to 0.2 eV per atom above measured ones, but those of Pt's alloys with Cr or Fe (CrPt₃, FePt, FePt₃ and Fe₃Pt) lay about as far below.", "r²SCAN can give a metal moments that are too large, or that the real one lacks, and can choose the wrong order."], "values": {"formation_energy_eV_per_atom": -0.32, "energy_above_hull_meV_per_atom": 2, "cohesive_energy_eV_per_atom": 5.57, "band_gap_eV": 0.0, "states_at_fermi_level_per_eV_per_atom": 0.85, "unenhanced_sommerfeld_coefficient_mJ_per_K2_per_mol_of_atoms": 2.0, "density_g_per_cm3": 18.11, "volume_Å3_per_atom": 14.72, "magnetic_order": "antiferromagnetic", "kind_of_order_is_decided_in_this_method": true, "net_moment_μB_per_formula_unit": 0.0, "formation_energy_with_spin_orbit_eV_per_atom": -0.301, "band_gap_with_spin_orbit_eV": 0.0, "states_at_fermi_level_with_spin_orbit_per_eV_per_atom": 0.84, "dimensions_of_bonding": 3, "is_polar": false, "nearest_neighbours_Å": {"Co–Pt": 2.73, "Pt–Pt": 2.73, "Mn–Pt": 2.75}, "neighbours": {"Mn": "12 Pt (4 at 2.75 and 8 at 2.77 Å) [cuboctahedron]", "Co": "12 Pt (8 at 2.73 and 4 at 2.75 Å) [cuboctahedron]", "Pt1": "4 Mn at 2.75 Å and 8 Pt at 2.77 Å [cuboctahedron]", "Pt2": "8 Pt at 2.73 Å and 4 Co at 2.75 Å [cuboctahedron]", "Pt3": "2 Co at 2.73 Å, 8 Pt (2 at 2.73, 4 at 2.75 and 2 at 2.77 Å) and 2 Mn at 2.77 Å [cuboctahedron]"}, "shortest_distances_of_other_pairs_Å": {"Mn–Co": 3.89, "Mn–Mn": 3.89, "Co–Co": 3.89}, "lowest_mixture_of_other_formulas": [{"formula": "MnPt3", "space_group": "Pm-3m", "share_of_atoms": 0.5, "formation_energy_eV_per_atom": -0.515, "structure_is_from": "the Materials Project"}, {"formula": "Co2Pt7", "space_group": "Fmmm", "share_of_atoms": 0.375, "formation_energy_eV_per_atom": -0.123, "structure_is_by_analogy": true}, {"formula": "CoPt2", "space_group": "I4/mmm", "share_of_atoms": 0.125, "formation_energy_eV_per_atom": -0.152, "structure_is_from": "Alexandria"}], "energy_above_that_mixture_meV_per_atom": 2}, "structure": {"cell": {"a": 3.893, "c": 7.773}, "sites": [["Mn", "1a", 0, 0, 0], ["Co", "1b", 0, 0, 0.5], ["Pt", "1c", 0.5, 0.5, 0], ["Pt", "1d", 0.5, 0.5, 0.5], ["Pt", "4i", 0, 0.5, 0.2535]], "relaxed_in": "r²SCAN", "before_relaxation": {"source": "a calculated one from the Alexandria database", "space_group": "P4/mmm", "cell": {"a": 3.904, "c": 7.858}, "sites": [["Mn", "1a", 0, 0, 0], ["Co", "1b", 0, 0, 0.5], ["Pt", "1c", 0.5, 0.5, 0], ["Pt", "1d", 0.5, 0.5, 0.5], ["Pt", "4i", 0, 0.5, 0.2533]]}}, "run_times": {"relaxation_and_ground_state": ["The learned potential PET-OMat, first guess at the structure, which DFT may not use (8 atoms): 9 s on 4 vCPUs (AMD EPYC).", "Our DFT code, r²SCAN single point, 14 runs (spin-polarised): from 12 s (8 atoms, 72 k-points) to 92 s (16 atoms, 196 k-points, light settings) on 4 vCPUs (AMD EPYC), summing to 7.3 min.", "Our DFT code, r²SCAN single point, 5 runs (spin-polarised): from 17 s (16 atoms, 192 k-points, light settings) to 28 s (32 atoms, 100 k-points, light settings) on 16 vCPUs (AMD EPYC), summing to 1.8 min.", "Our DFT code, r²SCAN relaxation, 5 runs (spin-polarised): from 17 s (8 atoms, 300 k-points, 5 steps) to 27 s (16 atoms, 392 k-points, 4 steps) on 16 vCPUs (AMD EPYC), summing to 1.7 min.", "Our DFT code, r²SCAN single point with band energies (16 atoms, 392 k-points, bands at 100 k-points, spin-polarised): 37 s on 16 vCPUs (AMD EPYC).", "Our DFT code, r²SCAN single point with density of states (16 atoms, 72 k-points, 576-point k-mesh for the density of states, spin-polarised): 21 s on 16 vCPUs (AMD EPYC).", "Our DFT code, r²SCAN+SOC single point with density of states (16 atoms, 72 k-points, 576-point k-mesh for the density of states): 63 s on 16 vCPUs (AMD EPYC).", "Together these used 2.0 vCPU-hours."]}}